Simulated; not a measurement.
{"formula": "PtO2N2", "space_group": "R-3m", "property": "point defect", "of": {"defect": "N vacancy"}, "method": {"name": "DD-RSH-CAM supercell at one k-point, with the atoms held where r²SCAN+rVV10 left them after a search in PBEsol, and corrected for its size", "program": "VASP 6.6.1, with our DFT code for the band gap and the permittivities, and pydefect 0.10.1 for the correction", "known_error": "Seven anion vacancies' levels were 0.2 eV from measured ones on average."}, "notes": ["Charges from +3 to −3 were calculated, in a supercell of 65 atoms whose images lie 10.2 Å apart. There, at one mean-value k-point, away from Γ, VASP relaxed 17 defect structures with PBEsol, and then, with r²SCAN+rVV10, the best at each charge that the defect held. A relaxation stops, often at its first step in the second functional, once it is predicted to gain under 4 meV more in the first or 8 meV in the second, and that gain is counted. One that runs out of steps may have up to 50 meV left. The size correction (after Kumagai and Oba) uses a static permittivity of 2.6 to 7.6 by axis.", "Only the nearest neighbours are listed, so longer bonds may be left out.", "The remaining notes are on the crystal's structure and ground state.", "In our tests on compounds of Rh, Ir, Pd, Pt or Au with oxygen or a halogen, the gap in r²SCAN+rVV10 was typically 30 to 50% narrower than HSE06's, which may itself be too wide."], "caution": "Some of these results are doubtful; see the notes after them.", "structure": {"cell": {"a": 3.134, "c": 23.612}, "sites": [["Pt", "3a", 0, 0, 0], ["O", "6c", 0, 0, 0.2942], ["N", "6c", 0, 0, 0.4768]], "relaxed_in": "r²SCAN+rVV10", "starting_structure": "a calculated one from the Alexandria database"}, "values": {"host_band_gap_eV": 4.76, "stable_charges": null, "transition_levels": [{"charges": "+1/0", "above_valence_band_eV": 0.96, "below_conduction_band_eV": 3.79}, {"charges": "0/-2", "above_valence_band_eV": null, "below_conduction_band_eV": null}]}, "ground_state": {"method": "r²SCAN+rVV10", "program": "our DFT code", "energy_above_hull_meV_per_atom": 73, "magnetic_order": "none"}, "notes_on_the_results": {"notes": ["VASP then ran DD-RSH-CAM on five of the defect's structures and on the perfect cell, with the atoms held. Those are the states that were stable in r²SCAN or might become so, and the hybrid hasn't tested any other charge. The valence-band top is the perfect cell's highest level, moved by r²SCAN's step from its k-point to the true top, and the gap of 4.8 eV is DD-RSH-CAM's by our DFT code. These values leave out spin–orbit coupling, which widens the ground state's gap by 0.02 eV. DD-RSH-CAM's share of exact exchange falls from 100% at short range to 21% at long range, which is the inverse of the crystal's electronic permittivity, and is half way between at 0.4 Å. Where a band edge is made of d levels whose shell isn't full, DD-RSH-CAM's gap can be far too wide: by 1 to 3 eV in the monoxides from MnO to NiO (Liu et al., 2020, J. Phys.: Condens. Matter 32, 015502). In our tests it is 0.7 eV too wide in TiO₂, whose shell is empty, and in LiCoO₂, whose cobalt has no moment, it is 6.5 eV where HSE06 gives 4.2.", "At a charge of −1 it was run only without spin, between two states that have spin. So a lower state there may have been missed, and the level that skips it isn't settled.", "As the Fermi level rises through the gap, the defect's charge seems to go from +1 to 0, then −2. (+1/0) lies 0.96 eV above the valence-band top and 3.79 eV below the conduction-band bottom. (0/−2) isn't settled, and came out 3.28 eV above the valence-band top and 1.48 eV below the conduction-band bottom. It takes more than one electron at once (negative U), and there the charge −1 lies 0.52 eV higher.", "Counting from the valence-band top, the study from r²SCAN+rVV10's energies, in HSE06's gap of 3.3 eV, has (+1/0) at 0.87 eV; (0/−1) at 2.28 eV; (−1/−2) at 2.56 eV. That puts (+1/0) 2.48 eV, (0/−1) 1.06 eV and (−1/−2) 0.79 eV below HSE06's conduction-band bottom.", "At a charge of +1, one O atom nearby moves 2.1 Å towards the site, and then has 1 N at 1.12 Å. At a charge of 0, with one unpaired electron and 71% of the atoms' spin on one N, one N atom nearby moves 2.2 Å away from the site, and then has 1 O at 1.33 Å. At a charge of −2, with one unpaired electron and 70% of the atoms' spin on two Pt and one O, one N atom nearby moves 2.4 Å away from the site, and then has 1 O at 1.20 Å.", "At a charge of +1, DD-RSH-CAM leaves a force of 5.4 eV/Å, net of any in the perfect cell, on an atom, so that state might gain up to some tenths of an eV by relaxing."]}, "run_times": {"this_property": ["Our DFT code, r²SCAN DFPT permittivity and Born charges with their ground state (5 atoms, 338 k-points, further k-points of its own for the field's response): 12 s on 4 vCPUs (AMD EPYC).", "Our DFT code, RPA@r²SCAN dielectric matrix at one q-point with its ground state (5 atoms, 16 k-points, 601 empty bands, 150 eV screening cutoff): 5 s on 4 vCPUs (Intel Xeon).", "Our DFT code, DD-RSH-CAM single point (5 atoms, 169 k-points): 22 s on 16 vCPUs (Intel Xeon).", "Our DFT code, DD-RSH-CAM's screened stand-in single point with band energies, 2 runs (5 atoms, 169 k-points): 26 s (bands at 1 k-point) and 46 s (bands at 4 k-points) on 16 vCPUs (Intel Xeon).", "Our DFT code, r²SCAN single point, 2 runs (5 atoms): 5 s (169 k-points) and 7 s (722 k-points) on 4 vCPUs (AMD EPYC).", "Our DFT code, r²SCAN single point with band energies, 4 runs (5 atoms): from 5 s (169 k-points, bands at 15 k-points) to 6 s (169 k-points, bands at 42 k-points) on 4 vCPUs (AMD EPYC), summing to 22 s.", "Our DFT code, HSE06 single point with band energies (5 atoms, 169 k-points, bands at 4 k-points): 29 s on 16 vCPUs (AMD EPYC).", "Our DFT code, r²SCAN DFPT Γ-point phonons, permittivity and Born charges with their ground state (5 atoms, 338 k-points, further k-points of its own for the field's response): 12 s on 16 vCPUs (AMD EPYC).", "pydefect, finite-size charge corrections, 29 runs: 2 to 4 s each on 4 vCPUs, summing to 73 s.", "Its runs, timed or not, include those on the perfect crystal, and the semilocal search for the defect's structures."]}}